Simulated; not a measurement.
{"formula": "K2CaHgF6", "space_group": "P2_1/c", "property": "Bader charges", "method": {"name": "r²SCAN, with Bader's analysis of the density", "program": "our DFT code", "known_error": "In our tests on over 100 crystals, our DFT code's and VASP's mean charges of an element differed by 0.01 e in the median, and by about 0.3 e at most, in perchlorates, where our DFT code's match a calculation with all the electrons."}, "notes": ["A Bader charge is not an oxidation state: in a salt it's usually smaller, and in an alloy it also counts how the atoms share the space.", "Our own script averages the atoms' charges, and gives any maximum of the density on a bond between two like atoms of a non-metal or metalloid to those atoms.", "The values leave out spin–orbit coupling.", "The remaining notes are on the crystal's structure and ground state.", "The gap of a halide in r²SCAN is typically 25 to 35% too narrow, by our tests.", "With spin–orbit coupling a gap in r²SCAN is usually too narrow, so it needn't be nearer the real one than the gap without."], "structure": {"cell": {"a": 6.139, "b": 6.306, "c": 10.649, "beta": 125.02}, "sites": [["K", "4e", 0.2647, 0.0491, 0.7504], ["Ca", "2a", 0, 0, 0], ["Hg", "2d", 0.5, 0, 0.5], ["F", "4e", 0.1533, 0.0354, 0.2466], ["F", "4e", 0.2525, 0.7123, 0.0513], ["F", "4e", 0.3389, 0.2034, 0.048]], "relaxed_in": "r²SCAN", "starting_structure": "a calculated one from the Alexandria database"}, "values": {"mean_charges_e": {"K": 0.9, "Ca": 1.66, "Hg": 1.32, "F": -0.8}, "mean_basin_volumes_Å3": {"K": 19.5, "Ca": 11.5, "Hg": 18.2, "F": 16.7}}, "ground_state": {"method": "r²SCAN", "program": "our DFT code", "energy_above_hull_meV_per_atom": 18, "magnetic_order": "none"}, "run_times": {"this_property": ["Our DFT code, r²SCAN single point with Bader charges (20 atoms, 120 k-points): 11 s on 16 vCPUs (Intel Xeon)."]}}